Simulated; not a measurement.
{"formula": "Tl2SnGeCl6", "space_group": "Cm", "property": "refractive index and optical absorption", "method": {"name": "r²SCAN+rVV10 by independent particles, moved to HSE06's gap, without excitons, local fields, phonons or spin–orbit coupling", "program": "dft", "known_error": "In our tests on 54 crystals with direct gaps over 1.2 eV, it missed the refractive index measured below the gap by 3% on average, while Abbe numbers were about a quarter too high, and absorption near the edge was often only half the measured."}, "notes": ["If p, d or f levels of Tl form a band edge, spin–orbit coupling mixes them, which can shrink the spread between polarisations.", "The onsets share the error of HSE06's gap. In our tests on 56 compounds of Tl, Pb or Bi, HSE06 without spin–orbit coupling missed the measured gap by 0.5 eV on average, and was usually too wide.", "If this is a halide perovskite, its gap with the coupling is far too narrow: in our tests by 0.5 eV with germanium, and in static cubic cells by 1.1 to 2.1 with tin and 1.5 with lead.", "Coordinates of k are in the reciprocal axes of the conventional cell.", "The remaining notes are on the crystal's structure and ground state.", "Without spin–orbit coupling, the gap in r²SCAN+rVV10 of a halide of Tl or Pb is typically about 10% too narrow.", "With spin–orbit coupling a gap in r²SCAN+rVV10 is usually too narrow, so it needn't be nearer the real one than the gap without."], "caution": "Some of these results are doubtful; see the notes after them.", "values": {"refractive_index_at_long_wavelengths": 2.04, "electronic_permittivity": 4.18, "refractive_index_at_589_nm": 2.13, "refractive_index_at_589_nm_by_polarisation": {"nearly perpendicular to the bc plane": 2.11, "along b": 2.13, "at 8° from c": 2.17}, "birefringence_at_long_wavelengths": 0.053, "birefringence_at_589_nm": 0.062, "abbe_number": 15, "onset_of_direct_absorption_at_1_per_μm_eV": 3.73, "onset_above_band_gap_eV": 0.06, "onset_of_direct_absorption_at_10_per_μm_eV": 4.02, "direct_absorption_at_589_nm_per_μm": 0, "efficiency_of_an_ideal_solar_cell_0.5_μm_thick_by_direct_absorption_percent": 0.5}, "structure": {"cell": {"a": 15.984, "b": 7.373, "c": 8.105, "beta": 139.68}, "sites": [["Tl", "2a", 0, 0, 0], ["Tl", "2a", 0.4734, 0, 0.5469], ["Sn", "2a", 0.6988, 0, 0.3197], ["Ge", "2a", 0.185, 0, 0.767], ["Cl", "2a", -0.0245, 0, 0.5573], ["Cl", "2a", 0.4542, 0, -0.0823], ["Cl", "4b", 0.1283, 0.2379, 0.4982], ["Cl", "4b", 0.2, 0.2419, 0.1105]], "relaxed_in": "r²SCAN+rVV10", "starting_structure": "a calculated one from the Alexandria database"}, "ground_state": {"method": "r²SCAN+rVV10", "program": "dft", "energy_above_hull_meV_per_atom": 65, "magnetic_order": "none"}, "notes_on_the_results": {"notes": ["Every transition is moved up by 0.50 eV, which makes the least direct gap 3.68 eV, as in HSE06. That is also its band gap, to within 0.02 eV.", "The transition across r²SCAN+rVV10's least direct gap, at the zone-boundary point k = (1, 0, 0), is allowed: its Kane energy 2|p|²/m is 1.02 eV, as a mean over polarisations.", "Some polarisation reaches 1 per μm at 3.69 eV, and at 3.84 eV all of them do, a spread of 0.15 eV. The first polarisation lies at 10° from a and the last along b, 90° apart.", "Up to 11 eV, the mean ε₂, smoothed by 0.1 eV, has peaks of 4.5 at 4.3 eV and 6.7 at 7.0 eV.", "Spin–orbit coupling, which is left out, narrows the least direct gap by 0.13 eV, and may move the onsets by as much.", "The remaining notes are on the crystal's structure and ground state.", "The crystal's relaxation moved far from the starting structure."]}, "run_times": {"this_property": ["HSE06 single point with band energies (10 atoms, 18 k-points, bands at 5 k-points): 28 s on 16 vCPUs (Intel Xeon).", "r²SCAN+rVV10 single point with independent-particle optics (10 atoms, 60 k-points, 30-point k-mesh for the optics, 103 bands, k·p interpolation between the k-points): 98 s on 4 vCPUs (Intel Xeon).", "r²SCAN+rVV10 single point with independent-particle optics (10 atoms, 60 k-points, 1 k-point for the optics, 23 empty bands): 84 s on 4 vCPUs (Intel Xeon).", "Together these used 20 vCPU-minutes."]}}